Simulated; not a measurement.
{"formula": "GaAs", "space_group": "F-43m", "property": "relaxed structure and ground state", "method": {"name": "r²SCAN+D4", "program": "dft", "in_general": "The crystal is relaxed with density functional theory in a plane-wave PAW code, using r²SCAN+D4, with spin. That is r²SCAN, a meta-GGA functional, with the D4 correction for dispersion forces. DFT starts from a learned potential's guess (PET-MAD or PET-OMat) where that lies near the starting structure, and from the starting structure too where the guess goes far. A few collinear magnetic orders are tried wherever a moment survives, and the relaxation keeps the starting symmetry unless such an order lowers it. All this is at 0 K, for perfectly ordered crystals, without zero-point energy, spin–orbit coupling or a Hubbard U. D4 adds an attraction between pairs of atoms, whose strength goes by their elements, their numbers of neighbours and their estimated charges, and a term for triples. For many elements the pairs' strength can change abruptly with the number of neighbours, which put steps of up to 40 meV per atom in the energies of their measured crystals as we scaled the cells. Such steps turned up with Be, Na, Mg, K, Ca, Cr, Mn, Fe, Co, Ni, Rb, Sr, Tc, Ru, Pd, In, Sn, Cs, Ba, Eu, Re, Os, Tl and Pb, though seldom with some of them. Smaller ones, of up to about 7 meV per atom, also turned up with some of the other elements, most often Mo and W."}, "structure": {"cell": {"a": 5.643}, "sites": [["Ga", "4a", 0, 0, 0], ["As", "4c", 0.25, 0.25, 0.25]], "relaxed_in": "r²SCAN+D4", "starting_structure": "a measured one from the Crystallography Open Database", "before_relaxation": {"space_group": "F-43m", "cell": {"a": 5.654}, "sites": [["Ga", "4a", 0, 0, 0], ["As", "4c", 0.25, 0.25, 0.25]]}}, "values": {"volume_Å3_per_atom": 22.46, "density_g_per_cm3": 5.35, "formation_energy_eV_per_atom": -0.45, "band_gap_eV": 1.06, "least_direct_gap_eV": 1.06, "magnetic_order": "none"}, "measured": ["Measured at an unlisted temperature: a = 5.654 Å (Wyckoff, Crystal Structures, volume 1, 1963; COD 9008845). The relaxed volume is 0.6% smaller."], "notes_on_the_results": {"notes": ["Relaxed GaAs: space group F-43m, 2 atoms in the primitive cell, 22.46 Å³ per atom, 5.35 g/cm³", "Neighbours: Ga has 4 As at 2.44 Å [GaAs₄ tetrahedron]. As has 4 Ga at 2.44 Å. The shortest Ga–Ga distance is 3.99 Å.", "Formation energy: −0.450 eV per atom, from α-Ga (space group Cmce) and grey As (space group R-3m).", "Magnetism: no moments survive from a start with parallel spins.", "Band gap (r²SCAN+D4): 1.06 eV, direct, at Γ."]}, "run_times": {"this_calculation": ["r²SCAN+D4 single point, 2 runs (2 atoms): 5 s (1,024 k-points) and 9 s (6×6×6 k-mesh, spin-polarised) on 4 vCPUs (Intel Xeon).", "r²SCAN+D4 relaxation (2 atoms, 7×7×7 k-mesh, 4 steps): 4 s on 4 vCPUs (Intel Xeon).", "r²SCAN+D4 single point with band energies, 2 runs (2 atoms, 6×6×6 k-mesh): 1 s (bands at 2 k-points) and 7 s (bands at 68 k-points) on 4 vCPUs (Intel Xeon).", "Together these used 1.7 vCPU-minutes."]}}